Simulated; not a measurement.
{"formula": "DyCoGe", "space_group": "Pnma", "property": "altermagnetism and spin splitting", "method": {"name": "r²SCAN", "program": "our DFT code", "known_error": "Its classing of a given order agreed with a second analysis for all 137 antiferromagnets in our tests, so it is as sure as the calculated order and structure."}, "notes": ["In the calculated order, spins are opposed in half of the Co–Co pairs at 3.15 Å and in all at 4.24 Å. The real crystal's pattern can be another.", "The class leaves out the moments of the 4f electrons that are held in the core, and so holds only while those have no order of their own.", "The remaining notes are on the crystal's structure and ground state.", "A real form can lie above another if it is made at high pressure or temperature. DFT can also misrank two forms, as r²SCAN puts rutile above anatase, and hcp Co above bcc.", "Dy is calculated as trivalent, with its 4f electrons held in the core, so their moment and levels are left out. Its PAW file is pslibrary's, regenerated with an added f projector that was set by agreement with VASP.", "r²SCAN puts the magnetic metals Cr, Fe and Co too low in energy beside many of their compounds, so one that has been made can seem unstable, most of all where that element is among its competing phases.", "A non-collinear magnetic order, of which none was calculated, may be lower.", "r²SCAN can give a metal moments that are too large, or that the real one lacks, and can choose the wrong order."], "caution": "Some of these results are doubtful; see the notes after them.", "values": {"is_altermagnet_without_4f_moments": false, "largest_spin_moment_within_a_sphere_without_4f_moments_μB": 1.32, "best_other_order_less_best_altermagnet_meV_per_magnetic_atom": -1.2}, "structure": {"cell": {"a": 6.965, "b": 4.243, "c": 7.167}, "sites": [["Dy", "4c", 0.0151, 0.25, 0.2013], ["Co", "4c", 0.3458, 0.25, 0.9374], ["Ge", "4c", 0.204, 0.25, 0.6014]], "relaxed_in": "r²SCAN", "starting_structure": "a calculated one from the Materials Project"}, "ground_state": {"method": "r²SCAN", "program": "our DFT code", "energy_above_hull_meV_per_atom": 17, "magnetic_order_without_4f_moments": "antiferromagnetic"}, "notes_on_the_results": {"notes": ["It isn't an altermagnet, since a translation takes one spin's atoms to the other's, which makes the two spins' bands the same at every k-point. Of the orders that were searched, the best altermagnet lies within 4 meV per Co of it, which is too close to rank.", "The remaining notes are on the crystal's structure and ground state.", "The crystal lies 17 meV per atom above another structure of this formula, one built by analogy with a form of CeCoGe, in space group P4/nmm.", "In its magnetic order, a distortion strains the crystal by up to 0.4% and shifts atoms by up to 0.02 Å, which is averaged out in the structure that is given."]}}